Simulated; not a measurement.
{"material": "SrZr₀.₅Sn₀.₅O₃/PbSnO₃ on PbSnO₃(001)", "family": "junctions of perovskite oxides", "design": {"substrate": "PbSnO3", "face": "001", "first": "SrZr0.5Sn0.5O3", "second": "PbSnO3"}, "junction": "SrZr₀.₅Sn₀.₅O₃/PbSnO₃ on PbSnO₃(001)", "structure": "perovskite", "substrate": "PbSnO₃", "face": "(001)", "method": {"program": "dft", "version": "0.2.0 for most permittivities and relaxations of superlattices", "settings": "PAW at 520 eV. Each layer is relaxed in r²SCAN as a strained bulk crystal. Its band edges are those of a dielectric-dependent hybrid, which is PBE0 with its share of exact exchange set once to the inverse of the layer's electronic permittivity in r²SCAN. r²SCAN adds the shifts from a finer k-mesh and from spin–orbit coupling. The potentials at the atoms of an r²SCAN superlattice line up the two layers, whose middles are held while the interfaces relax, and the barriers are the mean of its two interfaces'."}, "check_against_measurements": {"summary": "The barrier for holes was compared with five measured junctions (Schafranek et al., 2011; Treske et al., 2015; Baniecki et al., 2017; Kim et al., 2019; Hoffmann et al., 2026), which are too few for a verdict. Two of the five are photoemission values that their authors think 0.3 and 0.4 eV too small, and two more junctions were left out since laboratories disagree. Its mean error was 0.58 eV in a value, more than the measured values' mean size of 0.34 eV, and 0.43 eV in a change between two junctions, which beats predicting no change (0.73 eV) only through one of the five. Two barriers calculated as 1.1 eV were measured as 0.16 and 0.30 eV, and one calculated as −0.54 eV as 0.15 eV. HSE06, which hadn't been chosen beforehand, did better on the same five, with 0.37 eV in a value and 0.16 eV in a change. The barrier for electrons did worse than predicting no change, with a mean error of 1.2 eV on six junctions, whose values were derived from valence offsets and gaps, or from tunnelling fits that their authors call underestimates (Kim et al., 2017 and 2019; Cho et al., 2021). Alloys and the gaps are unchecked.", "properties": {"barrier for holes": {"bar": "missed, with too few cases, an error in a change of 0.43 eV, against a bar of 0.35 and 0.73 for predicting no change, and an error in a value of 0.58 eV, against a bar of 0.17", "least_change_taken_as_resolved": "0.75 eV"}}, "failed": {"barrier for electrons": "an error in a change of 0.83 eV, against a bar of 0.13 and 0.27 for predicting no change"}}, "warnings": "An alloy is one small ordered cell, the interfaces are undoped, and the atoms don't vibrate. Whether a layer could be grown, or would relax its strain, separate or take another structure, is untested. Each bulk layer keeps a centre of inversion, so a ferroelectric is calculated unpolarised. The superlattice's free planes can polarise. In five junctions with a titanate, barring their moves in the plane changed the r²SCAN line-up by up to 0.05 eV. Relaxed in the DFT code's r²SCAN, eleven alloys' lattice constants lay from 0.1% below to 0.8% above the interpolated ones, so an alloy's strains can be out by that much. Two B cations in equal amounts are in rock-salt order, whose gap may be far from a random alloy's. The layers share an AO plane at one interface and a BO₂ plane at the other, and the barriers are the mean of the two. Those planes leave no charge even where the cations' valences differ, so any electron gas is left out.", "definitions": "The barrier for electrons is the second layer's conduction edge less the first's, and that for holes is the first's valence edge less the second's. Of the four methods, the last is the result, and the only one that the check against measurements speaks of. The substrate only sets the lattice in the plane. Strain is positive under tension, against a lattice that in an alloy is interpolated linearly between calculated ones.", "barriers_from_the_first_layer_into_the_second_eV": {"r²SCAN": {"electrons": -2.078, "holes": -0.635}, "HSE06": {"electrons": -2.238, "holes": -0.856}, "dielectric-dependent hybrid": {"electrons": -2.473, "holes": -1.231}, "that hybrid with spin–orbit coupling": {"electrons": -2.508, "holes": -1.218}}, "calculated_alignment": "straddling (type I)", "layers": [{"material": "SrZr₀.₅Sn₀.₅O₃", "is_an_ordered_model_of_an_alloy": true, "strains_along_the_cell_vectors_in_the_plane_percent": [-0.16, -0.16], "principal_strains_in_the_plane_percent": [-0.16, -0.16], "strain_along_the_growth_percent": 0.06, "mean_bonds_A": {"Zr–O": 2.088, "Sn–O": 2.061}, "mean_B_O_B_angles_degrees": {"in the plane": 158.3, "across the plane": 158.2}, "electronic_permittivity_r2scan": 4.01, "share_of_exact_exchange": 0.249, "orbitals_of_the_edges_r2scan": {"valence": {"O 2p": 0.987}, "conduction": {"O 2s": 0.121, "O 2p": 0.113, "Zr 5s": 0.012, "Zr 4d": 0.431, "Sn 5s": 0.319}}, "gap_eV": {"r²SCAN": 4.904, "HSE06": 5.972, "dielectric-dependent hybrid": 6.725, "that hybrid with spin–orbit coupling": 6.728}, "structure_before_relaxing_A": {"symbols": ["O", "O", "O", "O", "O", "O", "O", "O", "O", "O", "O", "O", "Zr", "Sn", "Sn", "Zr", "Sr", "Sr", "Sr", "Sr"], "cell": [[5.759, 0.0, 0.0], [0.0, 5.759, 0.0], [0.0, 0.0, 8.164646]], "positions": [[1.295775, 1.583725, -0.204121], [4.175275, 1.295775, 0.204121], [1.583725, 4.463225, -0.204121], [4.463225, 4.175275, 0.204121], [0.287944, 0.0, 2.041162], [2.591556, 2.8795, 2.041162], [1.295775, 1.583725, 4.286444], [4.175275, 1.295775, 3.878202], [1.583725, 4.463225, 4.286444], [4.463225, 4.175275, 3.878202], [-0.287944, 0.0, 6.123485], [3.167444, 2.8795, 6.123485], [0.0, 0.0, 0.0], [2.8795, 2.8795, 0.0], [0.0, 0.0, 4.082323], [2.8795, 2.8795, 4.082323], [2.8795, 0.0, 2.041162], [0.0, 2.8795, 2.041162], [2.8795, 0.0, 6.123485], [0.0, 2.8795, 6.123485]]}, "structure_after_relaxing_A": {"symbols": ["O", "O", "O", "O", "O", "O", "O", "O", "O", "O", "O", "O", "Zr", "Sn", "Sn", "Zr", "Sr", "Sr", "Sr", "Sr"], "cell": [[5.759, 0.0, 0.0], [0.0, 5.759, 0.0], [-0.006249, 0.0, 8.161552]], "positions": [[1.257934, 1.634834, 7.872719], [4.120504, 1.261167, 0.284623], [1.632247, 4.497833, 7.876929], [4.494817, 4.124166, 0.288833], [0.383107, 0.078536, 2.053737], [2.493268, 2.958036, 2.027039], [1.237879, 1.618333, 4.365399], [4.140558, 1.244666, 3.791943], [1.612192, 4.514334, 4.369609], [4.514871, 4.140667, 3.796153], [5.369643, -0.078536, 6.107815], [3.259482, 2.800964, 6.134513], [0.0, 0.0, 0.0], [2.8795, 2.8795, -0.0], [-0.003125, 0.0, 4.080776], [2.876375, 2.8795, 4.080776], [2.90828, -0.147062, 2.036235], [-0.031905, 2.732438, 2.044541], [2.84447, 0.147062, 6.125317], [0.025655, 3.026562, 6.117011]]}}, {"material": "PbSnO₃", "is_an_ordered_model_of_an_alloy": false, "strains_along_the_cell_vectors_in_the_plane_percent": [0.0, 0.0], "principal_strains_in_the_plane_percent": [0.0, 0.0], "strain_along_the_growth_percent": -0.24, "mean_bonds_A": {"Sn–O": 2.066}, "mean_B_O_B_angles_degrees": {"in the plane": 160.4, "across the plane": 159.3}, "electronic_permittivity_r2scan": 5.58, "share_of_exact_exchange": 0.179, "orbitals_of_the_edges_r2scan": {"valence": {"O 2p": 0.794, "Pb 6s": 0.194, "Pb 6p": 0.005}, "conduction": {"O 2s": 0.125, "O 2p": 0.263, "Sn 5s": 0.56, "Pb 6s": 0.045, "Pb 6p": 0.006}}, "gap_eV": {"r²SCAN": 2.191, "HSE06": 2.878, "dielectric-dependent hybrid": 3.022, "that hybrid with spin–orbit coupling": 3.003}, "structure_before_relaxing_A": {"symbols": ["O", "O", "O", "O", "O", "O", "O", "O", "O", "O", "O", "O", "Sn", "Sn", "Sn", "Sn", "Pb", "Pb", "Pb", "Pb"], "cell": [[5.759, 0.0, 0.0], [0.0, 5.759, 0.0], [0.0, 0.0, 8.144]], "positions": [[1.295775, 1.583725, -0.203611], [4.175275, 1.295775, 0.203611], [1.583725, 4.463225, -0.203611], [4.463225, 4.175275, 0.203611], [0.287934, 0.0, 2.036], [2.591566, 2.8795, 2.036], [1.295775, 1.583725, 4.275611], [4.175275, 1.295775, 3.868389], [1.583725, 4.463225, 4.275611], [4.463225, 4.175275, 3.868389], [-0.287934, 0.0, 6.108], [3.167434, 2.8795, 6.108], [0.0, 0.0, 0.0], [2.8795, 2.8795, 0.0], [0.0, 0.0, 4.072], [2.8795, 2.8795, 4.072], [2.8795, 0.0, 2.036], [0.0, 2.8795, 2.036], [2.8795, 0.0, 6.108], [0.0, 2.8795, 6.108]]}, "structure_after_relaxing_A": {"symbols": ["O", "O", "O", "O", "O", "O", "O", "O", "O", "O", "O", "O", "Sn", "Sn", "Sn", "Sn", "Pb", "Pb", "Pb", "Pb"], "cell": [[5.759, 0.0, 0.0], [0.0, 5.759, 0.0], [0.0, 0.0, 8.124748]], "positions": [[1.300225, 1.57681, 7.831419], [4.179725, 1.30269, 0.293329], [1.579275, 4.45631, 7.831419], [4.458775, 4.18219, 0.293329], [0.369822, 0.029134, 2.031187], [2.509678, 2.908634, 2.031187], [1.300225, 1.57681, 4.355703], [4.179725, 1.30269, 3.769045], [1.579275, 4.45631, 4.355703], [4.458775, 4.18219, 3.769045], [5.389178, -0.029134, 6.093561], [3.249322, 2.850366, 6.093561], [0.0, -0.0, 0.0], [2.8795, 2.8795, 0.0], [0.0, -0.0, 4.062374], [2.8795, 2.8795, 4.062374], [2.92934, -0.06949, 2.031187], [-0.04984, 2.81001, 2.031187], [2.82966, 0.06949, 6.093561], [0.04984, 2.94899, 6.093561]]}}], "superlattice": {"thicknesses_A": {"PbSnO₃": 22.3, "SrZr₀.₅Sn₀.₅O₃": 26.5}, "atoms_held": [1, 3, 6, 8, 11, 14, 17, 20, 23, 26, 29, 31, 34, 36, 39, 42, 45, 48, 51, 53, 56, 59, 63, 66, 70, 73, 76, 79, 82, 85, 89, 92, 95, 98, 102, 105, 108, 111, 115, 118], "structure_before_relaxing_A": {"symbols": ["O", "O", "O", "O", "O", "O", "O", "O", "O", "O", "O", "O", "O", "O", "O", "O", "O", "O", "O", "O", "O", "O", "O", "O", "O", "O", "O", "O", "O", "O", "O", "O", "O", "Sn", "Sn", "Sn", "Sn", "Sn", "Sn", "Sn", "Sn", "Sn", "Sn", "Sn", "Pb", "Pb", "Pb", "Pb", "Pb", "Pb", "Pb", "Pb", "Pb", "Pb", "Pb", "O", "O", "O", "O", "O", "O", "O", "O", "O", "O", "O", "O", "O", "O", "O", "O", "O", "O", "O", "O", "O", "O", "O", "O", "O", "O", "O", "O", "O", "O", "O", "O", "O", "O", "O", "O", "O", "O", "O", "Zr", "Zr", "Zr", "Sn", "Sn", "Sn", "Sn", "Sn", "Sn", "Sn", "Zr", "Zr", "Zr", "Sr", "Sr", "Sr", "Sr", "Sr", "Sr", "Sr", "Sr", "Sr", "Sr", "Sr", "Sr", "Sr"], "cell": [[5.759, 0.0, 0.0], [0.0, 5.759, 0.0], [-0.020309, 0.0, 48.868101]], "positions": [[1.279916, 1.57681, 48.574772], [1.300225, 1.57681, 7.831419], [1.300225, 1.57681, 15.956167], [4.179725, 1.30269, 8.418077], [4.179725, 1.30269, 16.542825], [1.558966, 4.45631, 48.574772], [1.579275, 4.45631, 7.831419], [1.579275, 4.45631, 15.956167], [4.458775, 4.18219, 8.418077], [4.458775, 4.18219, 16.542825], [0.369822, 0.029134, 2.031187], [0.369822, 0.029134, 10.155935], [0.369822, 0.029134, 18.280683], [2.509678, 2.908634, 2.031187], [2.509678, 2.908634, 10.155935], [2.509678, 2.908634, 18.280683], [1.300225, 1.57681, 4.355703], [1.300225, 1.57681, 12.480451], [1.300225, 1.57681, 20.605199], [4.179725, 1.30269, 3.769045], [4.179725, 1.30269, 11.893793], [4.179725, 1.30269, 20.018541], [1.579275, 4.45631, 4.355703], [1.579275, 4.45631, 12.480451], [1.579275, 4.45631, 20.605199], [4.458775, 4.18219, 3.769045], [4.458775, 4.18219, 11.893793], [4.458775, 4.18219, 20.018541], [5.389178, 5.729866, 6.093561], [5.389178, 5.729866, 14.218309], [3.249322, 2.850366, 6.093561], [3.249322, 2.850366, 14.218309], [3.249322, 2.850366, 22.343057], [0.0, 0.0, 0.0], [0.0, 0.0, 8.124748], [0.0, 0.0, 16.249496], [2.8795, 2.8795, 8.124748], [2.8795, 2.8795, 16.249496], [0.0, 0.0, 4.062374], [0.0, 0.0, 12.187122], [0.0, 0.0, 20.31187], [2.8795, 2.8795, 4.062374], [2.8795, 2.8795, 12.187122], [2.8795, 2.8795, 20.31187], [2.92934, 5.68951, 2.031187], [2.92934, 5.68951, 10.155935], [2.92934, 5.68951, 18.280683], [5.70916, 2.81001, 2.031187], [5.70916, 2.81001, 10.155935], [5.70916, 2.81001, 18.280683], [2.82966, 0.06949, 6.093561], [2.82966, 0.06949, 14.218309], [0.04984, 2.94899, 6.093561], [0.04984, 2.94899, 14.218309], [0.04984, 2.94899, 22.343057], [1.262621, 1.634834, 24.094612], [1.256372, 1.634834, 32.256164], [1.250123, 1.634834, 40.417716], [4.118942, 1.261167, 24.668068], [4.112693, 1.261167, 32.82962], [4.106444, 1.261167, 40.991172], [4.120504, 1.261167, 0.284623], [1.636934, 4.497833, 24.098822], [1.630685, 4.497833, 32.260374], [1.624436, 4.497833, 40.421926], [4.493255, 4.124166, 24.672278], [4.487006, 4.124166, 32.83383], [4.480757, 4.124166, 40.995382], [4.494817, 4.124166, 0.288833], [0.381545, 0.078536, 26.437182], [0.375296, 0.078536, 34.598734], [0.369047, 0.078536, 42.760286], [2.491706, 2.958036, 26.410484], [2.485457, 2.958036, 34.572036], [2.479208, 2.958036, 42.733588], [1.236317, 1.618333, 28.748844], [1.230068, 1.618333, 36.910396], [1.223819, 1.618333, 45.071948], [4.138996, 1.244666, 28.175388], [4.132747, 1.244666, 36.33694], [4.126498, 1.244666, 44.498492], [1.61063, 4.514334, 28.753054], [1.604381, 4.514334, 36.914606], [1.598132, 4.514334, 45.076158], [4.513309, 4.140667, 28.179598], [4.50706, 4.140667, 36.34115], [4.500811, 4.140667, 44.502702], [5.37433, 5.680464, 22.329708], [5.368081, 5.680464, 30.49126], [5.361832, 5.680464, 38.652812], [5.355583, 5.680464, 46.814364], [3.25792, 2.800964, 30.517958], [3.251671, 2.800964, 38.67951], [3.245422, 2.800964, 46.841062], [-0.001562, 0.0, 24.383445], [-0.007811, 0.0, 32.544997], [-0.01406, 0.0, 40.706549], [2.877938, 2.8795, 24.383445], [2.871689, 2.8795, 32.544997], [2.86544, 2.8795, 40.706549], [2.8795, 2.8795, 0.0], [-0.004687, 0.0, 28.464221], [-0.010936, 0.0, 36.625773], [-0.017185, 0.0, 44.787325], [2.874813, 2.8795, 28.464221], [2.868564, 2.8795, 36.625773], [2.862315, 2.8795, 44.787325], [2.906718, 5.611938, 26.41968], [2.900469, 5.611938, 34.581232], [2.89422, 5.611938, 42.742784], [5.725533, 2.732438, 26.427986], [5.719284, 2.732438, 34.589538], [5.713035, 2.732438, 42.75109], [2.849157, 0.147062, 22.34721], [2.842908, 0.147062, 30.508762], [2.836659, 0.147062, 38.670314], [2.83041, 0.147062, 46.831866], [0.024093, 3.026562, 30.500456], [0.017844, 3.026562, 38.662008], [0.011595, 3.026562, 46.82356]]}, "structure_after_relaxing_A": {"symbols": ["O", "O", "O", "O", "O", "O", "O", "O", "O", "O", "O", "O", "O", "O", "O", "O", "O", "O", "O", "O", "O", "O", "O", "O", "O", "O", "O", "O", "O", "O", "O", "O", "O", "Sn", "Sn", "Sn", "Sn", "Sn", "Sn", "Sn", "Sn", "Sn", "Sn", "Sn", "Pb", "Pb", "Pb", "Pb", "Pb", "Pb", "Pb", "Pb", "Pb", "Pb", "Pb", "O", "O", "O", "O", "O", "O", "O", "O", "O", "O", "O", "O", "O", "O", "O", "O", "O", "O", "O", "O", "O", "O", "O", "O", "O", "O", "O", "O", "O", "O", "O", "O", "O", "O", "O", "O", "O", "O", "O", "Zr", "Zr", "Zr", "Sn", "Sn", "Sn", "Sn", "Sn", "Sn", "Sn", "Zr", "Zr", "Zr", "Sr", "Sr", "Sr", "Sr", "Sr", "Sr", "Sr", "Sr", "Sr", "Sr", "Sr", "Sr", "Sr"], "cell": [[5.759, 0.0, 0.0], [0.0, 5.759, 0.0], [-0.020309, 0.0, 48.868101]], "positions": [[1.257028, 1.590022, 48.529816], [1.300225, 1.57681, 7.831419], [1.297906, 1.577756, 15.960225], [4.179725, 1.30269, 8.418077], [4.17944, 1.299899, 16.540671], [1.577079, 4.46831, 48.534806], [1.579275, 4.45631, 7.831419], [1.581023, 4.455273, 15.957482], [4.458775, 4.18219, 8.418077], [4.471075, 4.170968, 16.538674], [0.36653, 0.012886, 2.020564], [0.369822, 0.029134, 10.155935], [0.366179, 0.037341, 18.281845], [2.514065, 2.885215, 2.022383], [2.509678, 2.908634, 10.155935], [2.509686, 2.884371, 18.280393], [1.294509, 1.580461, 4.34668], [1.300225, 1.57681, 12.480451], [1.291149, 1.584699, 20.623148], [4.164869, 1.284918, 3.768019], [4.179725, 1.30269, 11.893793], [4.129993, 1.25086, 20.055534], [1.587116, 4.459577, 4.34495], [1.579275, 4.45631, 12.480451], [1.627431, 4.493496, 20.611967], [4.474909, 4.164513, 3.766561], [4.458775, 4.18219, 11.893793], [4.492654, 4.141747, 20.03604], [5.39184, 5.726047, 6.089721], [5.389178, 5.729866, 14.218309], [3.248226, 2.848183, 6.090698], [3.249322, 2.850366, 14.218309], [3.26797, 2.791432, 22.338977], [0.010641, 0.001061, -0.016979], [0.0, 0.0, 8.124748], [-0.00045, -0.003611, 16.247435], [2.8795, 2.8795, 8.124748], [2.88155, 2.879427, 16.248987], [0.000531, -0.001617, 4.055826], [0.0, 0.0, 12.187122], [0.006731, -0.012395, 20.310444], [2.881663, 2.877743, 4.057932], [2.8795, 2.8795, 12.187122], [2.876149, 2.888973, 20.312441], [2.926064, 5.705547, 2.016127], [2.92934, 5.68951, 10.155935], [2.923195, 5.707128, 18.293118], [5.715322, 2.824361, 2.014535], [5.70916, 2.81001, 10.155935], [5.714193, 2.798661, 18.270032], [2.830959, 0.070735, 6.089428], [2.82966, 0.06949, 14.218309], [0.049817, 2.951093, 6.089445], [0.04984, 2.94899, 14.218309], [0.03861, 2.916066, 22.330481], [1.287063, 1.626835, 24.122671], [1.256372, 1.634834, 32.256164], [1.248851, 1.637357, 40.421624], [4.135488, 1.276782, 24.662534], [4.112693, 1.261167, 32.82962], [4.104674, 1.26134, 40.992542], [4.127677, 1.239906, 0.237503], [1.672494, 4.524389, 24.142637], [1.630685, 4.497833, 32.260374], [1.625668, 4.500354, 40.42693], [4.479149, 4.147073, 24.699852], [4.487006, 4.124166, 32.83383], [4.481634, 4.124155, 40.997484], [4.511167, 4.122884, 0.237873], [0.376813, 0.084542, 26.437941], [0.375296, 0.078536, 34.598734], [0.361831, 0.080398, 42.764882], [2.497065, 2.94535, 26.41588], [2.485457, 2.958036, 34.572036], [2.484434, 2.957272, 42.736848], [1.23781, 1.61875, 28.751003], [1.230068, 1.618333, 36.910396], [1.220053, 1.622564, 45.067883], [4.142105, 1.246844, 28.182085], [4.132747, 1.244666, 36.33694], [4.126714, 1.247186, 44.515811], [1.612072, 4.516624, 28.75123], [1.604381, 4.514334, 36.914606], [1.595588, 4.517899, 45.067764], [4.51602, 4.141299, 28.181163], [4.50706, 4.140667, 36.34115], [4.498164, 4.147276, 44.519843], [5.400907, 5.757867, 22.322967], [5.368415, 5.679801, 30.492737], [5.361832, 5.680464, 38.652812], [5.341118, 5.676696, 46.833537], [3.258821, 2.802688, 30.519951], [3.251671, 2.800964, 38.67951], [3.22372, 2.810207, 46.847335], [0.003577, -0.01811, 24.387754], [-0.007811, 0.0, 32.544997], [-0.014909, 0.001705, 40.709484], [2.885837, 2.888315, 24.389019], [2.871689, 2.8795, 32.544997], [2.865813, 2.880849, 40.707268], [2.868497, 2.879098, -0.008443], [-0.004059, 0.000659, 28.467049], [-0.010936, 0.0, 36.625773], [-0.016175, 0.004287, 44.797197], [2.877183, 2.882303, 28.465713], [2.868564, 2.8795, 36.625773], [2.855953, 2.881858, 44.790082], [2.906234, 5.626841, 26.419862], [2.900469, 5.611938, 34.581232], [2.892704, 5.61606, 42.748396], [5.729521, 2.727589, 26.432673], [5.719284, 2.732438, 34.589538], [5.712394, 2.737192, 42.758014], [2.861282, 0.150312, 22.34503], [2.843209, 0.148623, 30.509571], [2.836659, 0.147062, 38.670314], [2.827391, 0.139557, 46.837434], [0.024336, 3.026318, 30.501466], [0.017844, 3.026562, 38.662008], [-0.000546, 3.029794, 46.833904]]}}, "run_times": ["r²SCAN relaxation of a strained layer in the DFT code, 4 runs (20 atoms): 26 to 63 s each on 16 vCPUs (AMD EPYC).", "r²SCAN bands and permittivity of a strained layer in the DFT code, 2 runs (20 atoms): 68 to 135 s each on 16 vCPUs (AMD EPYC).", "r²SCAN, HSE06, dielectric-dependent hybrid and spin–orbit levels of a strained layer in the DFT code, 2 runs (20 atoms): 124 to 162 s each on 16 vCPUs (AMD EPYC).", "r²SCAN relaxation of the superlattice (120 atoms): 166 s on 16 vCPUs (AMD EPYC)."]}